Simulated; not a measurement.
{"formula": "Mn3Pd20P6", "space_group": "Fm-3m", "property": "magnetocrystalline anisotropy and orbital moments", "method": {"name": "r²SCAN with spin–orbit coupling, by second variation with a local stand-in for r²SCAN's exchange–correlation kernel in the spins' response", "program": "dft", "known_error": "We haven't tested its orbital moments against measurements."}, "notes": ["Orbital moments are means over a site's atoms, within atomic spheres, in second variation, and positive where parallel to the atom's spin.", "The finest k-mesh has 125 points, with 232 empty bands and a smearing of 0.1 eV.", "The remaining notes are on the crystal's structure and ground state.", "r²SCAN can give a metal moments that are too large, or that the real one lacks, and can choose the wrong order."], "caution": "The crystal's structure or ground state is in some doubt; see the notes after the results.", "structure": {"cell": {"a": 11.998}, "sites": [["Mn", "4a", 0, 0, 0], ["Mn", "8c", 0.25, 0.25, 0.25], ["Pd", "32f", 0.3819, 0.3819, 0.3819], ["Pd", "48h", 0, 0.1713, 0.1713], ["P", "24e", 0.2649, 0, 0]], "relaxed_in": "r²SCAN", "starting_structure": "a calculated one from the Materials Project"}, "values": {"anisotropy_constant_MJ_per_m3": null, "spin_magnetisation_T": 0.12, "orbital_moments_μB": {"spins along a": {"Mn1": 0.005, "Mn2": 0.007, "Pd1": 0.003, "Pd2": 0.003}}}, "ground_state": {"method": "r²SCAN", "program": "dft", "energy_above_hull_meV_per_atom": 2, "magnetic_order": "ferrimagnetic", "kind_of_order_is_decided_in_this_method": false}, "notes_on_the_results": {"notes": ["In the calculated order, spins are opposed in half of the Mn1–Mn2 pairs at 5.20 Å and in all of the Mn2–Mn2 pairs at 6.00 Å. An element's sites are numbered as they come in the structure. The real crystal's pattern can be another.", "Spin–orbit coupling is added to the collinear state by second variation. In r²SCAN the spin moments within atomic spheres are Mn1 4.40, Mn2 ±4.46, Pd1 ±0.05 μB.", "The crystal and its order are cubic, so to second order in the coupling no direction is favoured. The fourth-order constant that is left isn't calculated. In a metal it is usually some hundredths of a MJ/m³, but can be much more where an atom has a large orbital moment.", "The remaining notes are on the crystal's structure and ground state.", "The magnetic order is undecided, since the lowest states are too close to rank with confidence."]}, "run_times": {"this_property": ["r²SCAN single point with force-theorem magnetic anisotropy (29 atoms, 5×5×5 k-mesh, spin-polarised): 3.2 min on 16 vCPUs (AMD EPYC)."]}}